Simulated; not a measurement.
{"formula": "C10H18N8NiO2", "space_group": "P-1", "property": "relaxed structure and formation energy", "method": {"name": "r²SCAN+rVV10", "program": "dft", "known_error": "On molecular and organic crystals with hydrogen in our tests, none with a Hubbard U, it put 14 formation energies 0.1 eV per atom below their measured enthalpies, and made volumes 5% too small, on average. Its competing phases and elements may have used any of our builds. Put on one zero, their energies agreed within 0.13 meV per atom in nine of ten, but about one magnetic run in fifty ended in another state."}, "notes": ["DFT took every step of the relaxation. No distortion of lower symmetry was looked for, except any that an order of spins or orbitals brings, so the crystal may be unstable against one.", "The hull is built from a list of measured and predicted phases of these elements, in the same method. Most of those were relaxed by a learned potential and then loosely by DFT, which in a few left the potential's cell as it was.", "In our tests the cohesive energies of 22 transition metals missed by 0.4 eV per atom on average, and a compound carries its elements' errors in proportion.", "The formation energy leaves out zero-point energy, which matters with so much hydrogen, and in our tests those of compounds rich in N–H bonds lay 0.06 to 0.19 eV per atom below their measured enthalpies.", "The cohesive energy is relative to free atoms, and not to free molecules.", "An organic compound can lie far above the hull and still keep, since its bonds change only over high barriers.", "The groups are judged by their atoms' distances, and leave out bonds to metals.", "A label such as C1 counts that element's sites, in the structure's order.", "The formation energy is relative to ferromagnetic fcc Ni, graphite, O₂ molecules, N₂ molecules and H₂ molecules.", "Our list of phases has no other structure of this formula, so none was compared."], "caution": "Some of these results are doubtful; see the notes after them.", "structure": {"cell": {"a": 6.601, "b": 6.716, "c": 7.728, "alpha": 74.09, "beta": 82, "gamma": 80.77}, "sites": [["Ni", "1a", 0, 0, 0], ["C", "2i", 0.1302, 0.2451, 0.3849], ["C", "2i", 0.2614, 0.4045, 0.405], ["C", "2i", 0.2875, 0.0682, 0.3416], ["C", "2i", 0.3689, 0.9141, 0.8337], ["C", "2i", 0.4484, 0.3885, 0.267], ["O", "2i", 0.1615, 0.3692, 0.92], ["N", "2i", 0.1932, 0.1864, 0.9089], ["N", "2i", 0.2048, 0.8231, 0.9121], ["N", "2i", 0.3697, 0.1213, 0.8311], ["N", "2i", 0.4642, 0.1755, 0.2479], ["H", "2i", 0.0287, 0.189, 0.507], ["H", "2i", 0.0364, 0.3141, 0.2726], ["H", "2i", 0.1795, 0.5626, 0.378], ["H", "2i", 0.2023, 0.6713, 0.9159], ["H", "2i", 0.2334, 0.9878, 0.2549], ["H", "2i", 0.3103, 0.3623, 0.5411], ["H", "2i", 0.3329, 0.9509, 0.4642], ["H", "2i", 0.4268, 0.5016, 0.1369], ["H", "2i", 0.4093, 0.5868, 0.6891]], "relaxed_in": "r²SCAN+rVV10", "before_relaxation": {"source": "a measured one from the Crystallography Open Database", "space_group": "P-1", "cell": {"a": 6.707, "b": 6.752, "c": 7.88, "alpha": 75.4, "beta": 81.17, "gamma": 81.12}, "sites": [["Ni", "1a", 0, 0, 0], ["C", "2i", 0.1343, 0.2438, 0.3821], ["C", "2i", 0.2606, 0.4046, 0.402], ["C", "2i", 0.2915, 0.0678, 0.3407], ["C", "2i", 0.3661, 0.9129, 0.8327], ["C", "2i", 0.4461, 0.3909, 0.2653], ["O", "2i", 0.1578, 0.372, 0.9116], ["N", "2i", 0.191, 0.1868, 0.9047], ["N", "2i", 0.2052, 0.8231, 0.912], ["N", "2i", 0.3668, 0.1226, 0.8274], ["N", "2i", 0.4678, 0.1751, 0.249], ["H", "2i", 0.045, 0.1961, 0.4928], ["H", "2i", 0.0493, 0.3009, 0.2847], ["H", "2i", 0.1836, 0.5441, 0.3778], ["H", "2i", 0.205, 0.705, 0.914], ["H", "2i", 0.2417, 0.9959, 0.2634], ["H", "2i", 0.3011, 0.3722, 0.5226], ["H", "2i", 0.3262, 0.9667, 0.4502], ["H", "2i", 0.4232, 0.4886, 0.1511], ["H", "2i", 0.4318, 0.5797, 0.6935]]}}, "values": {"formation_energy_eV_per_atom": -0.121, "energy_above_hull_meV_per_atom": 242, "cohesive_energy_eV_per_atom": 4.43, "band_gap_eV": 1.54, "gap_is_direct": false, "least_direct_gap_eV": 1.68, "density_g_per_cm3": 1.75, "volume_Å3_per_atom": 8.3, "magnetic_order": "none", "covalent_groups_of_non_metals_per_formula_unit": {"C5H9N4O": 2}, "dimensions_of_bonding": 0, "is_polar": false, "nearest_neighbours_Å": {"N–H": 1.01, "C–H": 1.09, "O–N": 1.24, "N–N": 1.3, "C–N": 1.32, "Ni–N": 1.84}, "neighbours": {"Ni": "4 N (2 at 1.84 and 2 at 1.86 Å) [NiN₄ square, angles 82 to 98°]", "C1 and C2": "2 H at 1.09 Å (109° apart) and 2 C at 1.53 Å (C–C–C 104°)", "C3 and C5": "2 H at 1.09 to 1.10 Å (107 to 108° apart), 1 N at 1.46 to 1.47 Å and 1 C at 1.53 Å (N–C–C 103 to 104°)", "C4": "3 N (1 at 1.32, 1 at 1.33 and 1 at 1.39 Å)", "O": "1 N at 1.24 Å", "N1": "1 O at 1.24 Å, 1 N at 1.30 Å (O–N–N 119°) and 1 Ni at 1.86 Å", "N2": "1 H at 1.01 Å, 1 C at 1.32 Å and 1 Ni at 1.84 Å (C–N–Ni 113°)", "N3": "1 N at 1.30 Å and 1 C at 1.39 Å (N–N–C 108°)", "N4": "3 C (1 at 1.33, 1 at 1.46 and 1 at 1.47 Å)", "H1, H2, H3, H5, H6, H7, H8 and H9": "1 C at 1.09 to 1.10 Å", "H4": "1 N at 1.01 Å, facing 1 O at 2.08 Å (N–H···O 173°)"}, "lowest_mixture_of_other_formulas": [{"formula": "NH3", "space_group": "P2_13", "share_of_atoms": 0.308, "formation_energy_eV_per_atom": -0.365, "structure_is_from": "the Materials Project"}, {"formula": "NH4CH2O2N", "space_group": "Ibam", "share_of_atoms": 0.282, "formation_energy_eV_per_atom": -0.731, "structure_is_from": "the Materials Project"}, {"formula": "C3H6N6", "space_group": "P2_1/c", "share_of_atoms": 0.192, "formation_energy_eV_per_atom": -0.23}, {"formula": "C", "share_of_atoms": 0.192}, {"formula": "Ni", "share_of_atoms": 0.026}], "energy_above_that_mixture_meV_per_atom": 242}, "measured": ["Measured at 100 K: a = 6.707 Å, b = 6.752 Å, c = 7.880 Å, α = 75.40°, β = 81.17° and γ = 81.12° (Bikbaeva et al., Dalton Trans., 2017; COD 7043558). The relaxed volume is 4.5% smaller. In the measured cell, the relaxed fractional coordinates put every atom but H within 0.08 Å of its measured place, and every H within 0.23 Å. A measured place of H is often rough, above all where it was found with X-rays, which hardly see H and put it too near the atom that it is bonded to.", "Measured: volume 8.68 Å³/atom (100 K, diffraction)."], "notes_on_the_results": {"notes": ["The strongest bonds, judged by their lengths, form separate NiC₁₀O₂N₈H₁₈ groups, and the shortest contact between those is O–H at 2.08 Å. Between atoms other than H it is O–O at 2.90 Å.", "Started from a learned potential's guess instead, DFT ends with 30 of the 39 atoms over 0.15 Å from the places that are given, by up to 0.82 Å for H, in a cell that is strained by up to 11%. That is 16 meV lower for all 39 atoms together, though on another k-mesh.", "No moments survive from a start with parallel spins.", "The band gap is indirect, from the zone-boundary point k = (0, 0.5, 0.5) to Γ. The least direct gap lies at a point near k = (0.08, −0.17, 0.03). Here k is in the reciprocal axes of the conventional cell.", "In our tests on crystals of molecules, so narrow a gap in r²SCAN+rVV10 was typically 40 to 50% narrower than HSE06's."]}, "run_times": {"relaxation_and_ground_state": ["The learned potential PET-OMat, first guess at the structure, which DFT may not use (39 atoms): 16 s on 4 vCPUs (Intel Xeon).", "r²SCAN+rVV10 single point, 2 runs (39 atoms, 32 k-points, spin-polarised): 8 to 12 s each on 16 vCPUs (AMD EPYC).", "r²SCAN+rVV10 relaxation, 7 runs (39 atoms): from 7 s (36 k-points, 2 steps) to 28 s (32 k-points, 19 steps) on 16 vCPUs (AMD EPYC), summing to 2.0 min.", "r²SCAN+rVV10 single point with band energies, 3 runs (39 atoms, 36 k-points): from 6 s (bands at 15 k-points) to 14 s (bands at 140 k-points) on 16 vCPUs (AMD EPYC), summing to 28 s.", "Together these used 46 vCPU-minutes."]}}